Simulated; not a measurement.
{"formula": "BaSbF7", "space_group": "P2_1/c", "property": "Bader charges", "method": {"name": "r²SCAN, with Bader's analysis of the density", "program": "our DFT code", "known_error": "In our tests on over 100 crystals, our DFT code's and VASP's mean charges of an element differed by 0.01 e in the median, and by about 0.3 e at most, in perchlorates, where our DFT code's match a calculation with all the electrons."}, "notes": ["Sites are numbered by element in the order of the structure's list, and are given only where an element's atoms differ by 0.05 e or more.", "A Bader charge is not an oxidation state: in a salt it's usually smaller, and in an alloy it also counts how the atoms share the space.", "Our own script averages the atoms' charges, and gives any maximum of the density on a bond between two like atoms of a non-metal or metalloid to those atoms.", "The values leave out spin–orbit coupling.", "The remaining notes are on the crystal's structure and ground state.", "The gap of a halide in r²SCAN is typically 25 to 35% too narrow, by our tests."], "caution": "The crystal's structure or ground state is in some doubt; see the notes after the results.", "structure": {"cell": {"a": 5.561, "b": 9.806, "c": 10.189, "beta": 91.53}, "sites": [["Ba", "4e", 0.1882, 0.1749, 0.0098], ["Sb", "4e", 0.3307, 0.6089, 0.1838], ["F", "4e", 0.0416, 0.6909, 0.2398], ["F", "4e", 0.1161, 0.5444, 0.6128], ["F", "4e", 0.1666, 0.0508, 0.6312], ["F", "4e", 0.2712, 0.6956, 0.0187], ["F", "4e", 0.3884, 0.5406, 0.3571], ["F", "4e", 0.378, 0.0427, 0.3804], ["F", "4e", 0.516, 0.7367, 0.7395]], "relaxed_in": "r²SCAN", "starting_structure": "a calculated one from the Materials Project"}, "values": {"mean_charges_e": {"Ba": 1.75, "Sb": 3.4, "F": -0.74}, "charges_of_unlike_sites_e": {"F1": -0.72, "F2": -0.81, "F3": -0.71, "F4": -0.73, "F5": -0.74, "F6": -0.7, "F7": -0.73}, "mean_basin_volumes_Å3": {"Ba": 24.9, "Sb": 8.2, "F": 15.1}}, "ground_state": {"method": "r²SCAN", "program": "our DFT code", "energy_above_hull_meV_per_atom": 67, "magnetic_order": "none"}, "notes_on_the_results": {"notes": ["The remaining notes are on the crystal's structure and ground state.", "The crystal lies 67 meV per atom above another structure of this formula, one built by analogy with a form of PbSbF₇, in space group P-1."]}, "run_times": {"this_property": ["Our DFT code, r²SCAN single point with Bader charges (36 atoms, 72 k-points): 19 s on 16 vCPUs (AMD EPYC)."]}}